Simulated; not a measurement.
{"reaction": "SiMe2(NMe2)2 → SiMe2(NMe2) + NMe2", "what": "Loss of NMe2 from bis(dimethylamino)dimethylsilane as a radical, in the gas", "ligands": {"Me": "methyl", "NMe2": "dimethylamido"}, "about": "Each species is calculated as one uncharged molecule in vacuum, in its lowest form found, whatever its form in a real solid, liquid or vapour. Molecules are chosen to fill series, and some have never been made.", "series": ["Loss of NMe2 from MMe2(NMe2)2 as a radical, in the gas", "Loss of X from SiMe2X2 as a radical, in the gas", "Loss of NMe2 from Si(NMe2)2Z2 as a radical, in the gas", "Loss of NMe2 from Si(NMe2)ₙMe₄₋ₙ as a radical, in the gas"], "method": {"program": "The DFT code, in Gaussian basis sets, with all electrons and scalar relativity (X2C).", "structures": "Shapes, conformers and spins were searched with the learned potential OrbMol-v2. The lowest few of each spin were then relaxed in PBE0-D3(BJ), which also gave the harmonic vibrations. That used x2c-TZVPPall on C and H, and the energies' basis on other atoms.", "energies": "Single points on those structures, each with a search for lower electronic states, in x2c-TZVPPall (quadruple zeta from K on) with added diffuse functions, and with no counterpoise correction. Open shells are unrestricted, and so is a singlet where that lowers it. Each species has the spin that is lowest in ωB97M-V, which is the main method. ωB97M(2) is a double hybrid.", "CCSD(T)": "On restricted Hartree–Fock orbitals, in x2c-TZVPPall, plus MP2's change on going to x2c-QZVPPall with added diffuse functions. Hf to Hg instead have cc-pwCVTZ-PP and cc-pwCVQZ-PP, with core potentials. The valence is correlated, with any shells just under it, and the rest is frozen. It isn't extrapolated to a complete basis.", "thermal_terms": "An ideal gas at 1 bar, of rigid rotors with PBE0-D3(BJ)'s unscaled harmonic vibrations. The entropy of modes under about 100 cm⁻¹ is damped by Grimme's formula. Only one conformer counts, so entropies and free energies of floppy molecules are rough. All the methods share these terms, and the spin–orbit shift.", "charges_and_bond_orders": "Intrinsic charges and spin populations come from the DFT code's own form of intrinsic atomic orbitals, and bond orders are Wiberg–Mayer indices in similar orbitals.", "spin_orbit_coupling": "Only degenerate radicals' first-order lowering is counted, from their PBE0 orbitals, or for a free atom from the DFT code's built-in PBE atom."}, "check_against_measurements": "This reaction counts as unchecked, as the check had too few cases like it. On 36 measured main-group bond enthalpies (nearly all to H, halogens or alkyls, and none of them to Ga or In), ωB97M-V is off by a mean of 10 kJ/mol (3.1%), and passes the marks that were set beforehand.", "check_of_the_search": "Of 139 random reactions that were searched again, with 2.5 times the effort and other random starts, 0 of 263 species and 2 of 32 saddles came out over 4 kJ/mol lower. The largest fall in a barrier was 41 kJ/mol (13%). The reaction enthalpies moved by a mean of 0.1 kJ/mol (0.04%). That leaves out 1 whose repeat hadn't ended.", "products_less_reactants": {"enthalpy_at_298_K_kJ_per_mol": {"ωB97M-V": 406.5, "PBE0-D3(BJ)": 377.9, "r²SCAN-D4": 362.8, "ωB97M(2)": 407.1, "CCSD(T)": 402.9}, "agreement": "The 5 values agree on its sign. They span 44 kJ/mol, or 11% of ωB97M-V's.", "its_parts_kJ_per_mol": {"ωB97M-V electronic energy": 420.1, "spin–orbit shift": 0.0, "PBE0-D3(BJ) zero-point energy": -16.5, "heating to 298 K": 3.0}, "PBE0-D3(BJ)_entropy_at_298_K_J_per_mol_K": 201, "ωB97M-V_Gibbs_energy_at_1_bar_kJ_per_mol": {"298 K": 347, "500 K": 305, "700 K": 265}, "D3(BJ)_dispersion's_part_of_PBE0's_value_kJ_per_mol": 18.1}, "the_broken_bond_in_PBE0-D3(BJ)": {"ligand": "NMe2", "distances_Å": {"Si–N": 1.725}, "bond_order": 0.84, "relaxed_force_constant_N_per_m": 393, "ligand's_intrinsic_charge_e": -0.36, "ligand's_Bader_charge_e": -0.79, "electronic_energy_to_part_the_unrelaxed_fragments_kJ_per_mol": 402, "their_relaxation_afterwards_kJ_per_mol": {"the rest": -10, "the ligand": -1}}, "ceilings_on_the_rate": {"method": "A rough ceiling, as no path was searched: the equilibrium constant, times the rate at which the two products would rejoin if every collision of hard spheres 5 Å across did so, and at most kT/h. A barrier to rejoining, a change of spin or the need to line up makes the real rate lower, perhaps by powers of ten. It's the forward rate alone, in the high-pressure limit, so a small molecule at a reactor's pressure can be far slower, and a surface far faster. The rates aren't checked against measurements, and an error of 10 kJ/mol changes one 8-fold at 300 °C. The methods share their entropies, whose error can be tenfold too, and isn't in the spread.", "200 °C": {"log10_of_the_rate_per_s": {"ωB97M-V": -24.5, "PBE0-D3(BJ)": -21.3, "r²SCAN-D4": -19.6, "ωB97M(2)": -24.5, "CCSD(T)": -24.1}, "spread_across_methods_in_powers_of_ten": 4.9, "in_ωB97M-V": {"set_by": "the products' parting", "ΔH_kJ_per_mol": 405, "log10_of_the_prefactor_of_exp(−ΔH/RT)_per_s": 20.3}}, "300 °C": {"log10_of_the_rate_per_s": {"ωB97M-V": -16.7, "PBE0-D3(BJ)": -14.1, "r²SCAN-D4": -12.7, "ωB97M(2)": -16.7, "CCSD(T)": -16.3}, "spread_across_methods_in_powers_of_ten": 4.0, "in_ωB97M-V": {"set_by": "the products' parting", "ΔH_kJ_per_mol": 405, "log10_of_the_prefactor_of_exp(−ΔH/RT)_per_s": 20.2}}, "400 °C": {"log10_of_the_rate_per_s": {"ωB97M-V": -11.2, "PBE0-D3(BJ)": -9.0, "r²SCAN-D4": -7.8, "ωB97M(2)": -11.2, "CCSD(T)": -10.9}, "spread_across_methods_in_powers_of_ten": 3.4, "in_ωB97M-V": {"set_by": "the products' parting", "ΔH_kJ_per_mol": 404, "log10_of_the_prefactor_of_exp(−ΔH/RT)_per_s": 20.1}}}, "species": [{"species": "SiMe2(NMe2)2", "name": "bis(dimethylamino)dimethylsilane", "formula": "C6H18N2Si", "spin": "singlet", "starts_relaxed": {"by the learned potential": 32, "by DFT, until clearly higher": 1}, "in_PBE0-D3(BJ)": {"bonds_to_the_centre": [{"ligand": "Me", "count": 2, "distances_Å": {"Si–C": 1.873}, "bond_order": 0.84, "relaxed_force_constant_N_per_m": 280, "ligand's_intrinsic_charge_e": -0.32}, {"ligand": "NMe2", "count": 2, "distances_Å": {"Si–N": 1.725}, "bond_order": 0.84, "relaxed_force_constant_N_per_m": 393, "ligand's_intrinsic_charge_e": -0.36}], "angles_degrees": {"C–Si–C": [109], "C–Si–N": [108, 114], "N–Si–N": [106]}, "centre's_charge_e": {"intrinsic": 1.36, "Bader": 3.01}, "dipole_moment_D": 0.07, "highest_filled_level_eV": -5.99, "orbital_gap_eV": 5.73, "zero_point_energy_kJ_per_mol": 628.7, "entropy_at_298_K_J_per_mol_K": 477, "strongest_harmonic_infrared_bands_[cm⁻¹,km/mol]": [[1022, 224], [1241, 133], [1327, 146], [2971, 428], [3013, 203]], "atoms_Å": "Si 0.000 0.000 0.000; C 1.842 0.136 0.307; H 2.139 1.159 0.547; H 2.374 -0.159 -0.602; H 2.187 -0.516 1.112; C -0.422 -1.795 -0.328; H -0.202 -2.379 0.570; H -1.482 -1.927 -0.557; H 0.159 -2.224 -1.147; C -0.241 0.728 2.696; N -0.808 0.657 1.376; C -2.242 0.797 1.371; H 0.846 0.664 2.657; H -0.602 -0.078 3.353; H -0.500 1.678 3.180; H -2.620 0.770 0.348; H -2.544 1.755 1.814; H -2.743 0.002 1.943; C -0.714 0.389 -2.682; N -0.542 0.919 -1.356; C -0.459 2.358 -1.331; H -1.619 0.799 -3.150; H 0.130 0.631 -3.346; H -0.819 -0.695 -2.658; H -1.364 2.810 -1.757; H -0.362 2.712 -0.304; H 0.398 2.738 -1.908"}}, {"species": "SiMe2(NMe2)", "name": "(dimethylamido)dimethylsilicon", "formula": "C4H12NSi", "spin": "doublet", "⟨S²⟩_in_ωB97M-V": 0.752, "starts_relaxed": {"by the learned potential": 24, "by DFT, until clearly higher": 1}, "in_PBE0-D3(BJ)": {"bonds_to_the_centre": [{"ligand": "Me", "count": 2, "distances_Å": {"Si–C": 1.881}, "bond_order": 0.92, "relaxed_force_constant_N_per_m": 265, "ligand's_intrinsic_charge_e": -0.28}, {"ligand": "NMe2", "count": 1, "distances_Å": {"Si–N": 1.735}, "bond_order": 0.96, "relaxed_force_constant_N_per_m": 384, "ligand's_intrinsic_charge_e": -0.3}], "angles_degrees": {"C–Si–C": [110], "C–Si–N": [109]}, "centre's_charge_e": {"intrinsic": 0.87, "Bader": 2.13}, "centre's_intrinsic_spin_population": 0.74, "dipole_moment_D": 0.98, "highest_filled_level_eV": -4.61, "orbital_gap_eV": 3.32, "zero_point_energy_kJ_per_mol": 409.4, "entropy_at_298_K_J_per_mol_K": 399, "strongest_harmonic_infrared_bands_[cm⁻¹,km/mol]": [[849, 53], [1022, 129], [1261, 49], [2985, 205], [3035, 102]], "atoms_Å": "Si 0.000 0.000 0.000; C -0.390 1.216 1.381; H 0.535 1.704 1.695; H -1.084 1.988 1.034; H -0.819 0.734 2.260; C 0.924 0.878 -1.383; H 0.290 1.637 -1.853; H 1.800 1.376 -0.964; H 1.277 0.194 -2.156; C -2.576 -1.008 0.235; N -1.492 -0.617 -0.634; C -1.551 -1.277 -1.915; H -3.540 -0.759 -0.225; H -2.577 -2.087 0.440; H -2.518 -0.482 1.188; H -0.732 -0.952 -2.556; H -2.491 -1.034 -2.425; H -1.498 -2.371 -1.823"}}, {"species": "NMe2", "name": "dimethylaminyl radical", "formula": "C2H6N", "smiles": "C[N]C", "spin": "doublet", "⟨S²⟩_in_ωB97M-V": 0.754}], "run_times": ["search over shapes, conformers and spins, with the learned potential OrbMol-v2, 3 runs (9 to 27 atoms): 11 to 85 s each on 4 vCPUs (AMD EPYC).", "PBE0-D3(BJ) relaxations and vibrations, in the DFT code, 2 runs (18 to 27 atoms): 39 to 85 s each on 8 vCPUs (AMD EPYC).", "single points in four functionals, with PBE0's charges and bond orders, in the DFT code, 2 runs (18 to 27 atoms): 54 to 93 s each on 8 vCPUs (AMD EPYC).", "PBE0-D3(BJ) relaxations and vibrations, in the DFT code (9 atoms): 16 s on 4 vCPUs (AMD EPYC).", "single points in four functionals, with PBE0's charges and bond orders, in the DFT code (9 atoms): 31 s on 4 vCPUs (AMD EPYC).", "CCSD(T) in a triple-zeta basis, and MP2 in a quadruple-zeta one, in the DFT code (27 atoms): 379 s on 32 vCPUs (AMD EPYC).", "CCSD(T) in a triple-zeta basis, and MP2 in a quadruple-zeta one, in the DFT code (18 atoms): 407 s on 16 vCPUs (AMD EPYC).", "CCSD(T) in a triple-zeta basis, and MP2 in a quadruple-zeta one, in the DFT code (9 atoms): 28 s on 8 vCPUs (AMD EPYC).", "PBE0-D3(BJ) single points of the two unrelaxed fragments, in the DFT code (18 atoms): 4 s on 8 vCPUs (AMD EPYC)."]}